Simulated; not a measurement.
{"formula": "CaB3O3(OH)5·4H2O", "space_group": "P2_1/c", "property": "relaxed structure and ground state", "method": {"name": "BLYP", "program": "dft", "in_general": "The crystal is relaxed with density functional theory in a plane-wave PAW code, using BLYP, a GGA functional, with spin. DFT starts from a learned potential's guess (PET-MAD or PET-OMat) where that lies near the starting structure, and from the starting structure too where the guess goes far. A few collinear magnetic orders are tried wherever a moment survives, and the relaxation keeps the starting symmetry unless such an order lowers it. All this is at 0 K, for perfectly ordered crystals, without zero-point energy, spin–orbit coupling, a Hubbard U or long-range dispersion forces."}, "values": {"volume_Å3_per_atom": 9.1, "density_g_per_cm3": 1.75, "formation_energy_eV_per_atom": -1.546, "band_gap_eV": 4.98, "least_direct_gap_eV": 5.01, "magnetic_order": "none"}, "structure": {"cell": {"a": 8.495, "b": 12.488, "c": 10.829, "beta": 113.24}, "sites": [["Ca", "4e", 0.1675, 0.1271, 0.0373], ["H", "4e", 0.0165, 0.7041, 0.7701], ["H", "4e", 0.1623, 0.7405, 0.003], ["H", "4e", 0.213, -0.0325, 0.4421], ["H", "4e", 0.1889, 0.1286, 0.5927], ["H", "4e", 0.3031, 0.0847, 0.3234], ["H", "4e", 0.3164, 0.6083, 0.6262], ["H", "4e", 0.3296, 0.6152, 0.8259], ["H", "4e", 0.3716, 0.1712, 0.608], ["H", "4e", 0.3012, 0.1224, 0.8368], ["H", "4e", 0.3495, 0.7384, 0.8089], ["H", "4e", 0.3594, 0.2068, 0.3326], ["H", "4e", 0.4114, 0.6157, 0.1581], ["H", "4e", 0.5094, 0.616, 0.5558], ["B", "4e", 0.013, 0.5381, 0.7522], ["B", "4e", 0.1677, 0.6088, 0.4179], ["B", "4e", 0.2135, 0.5685, 0.2074], ["O", "4e", -0.0135, 0.6495, 0.6999], ["O", "4e", 0.0275, 0.5297, 0.3678], ["O", "4e", 0.1041, 0.0173, 0.6769], ["O", "4e", 0.0852, 0.7082, 0.4406], ["O", "4e", 0.1943, 0.5202, 0.8478], ["O", "4e", 0.2472, 0.1866, 0.5664], ["O", "4e", 0.2478, 0.6301, 0.3197], ["O", "4e", 0.2914, 0.5903, 0.1178], ["O", "4e", 0.304, 0.5671, 0.5453], ["O", "4e", 0.3584, 0.1394, 0.2852], ["O", "4e", 0.3783, 0.152, 0.9228], ["O", "4e", 0.3995, 0.6686, 0.8012]], "relaxed_in": "BLYP", "starting_structure": "one from the Crystallography Open Database (Clark, Acta Crystallographica, 1959, doi:10.1107/S0365110X59000457), to which we added H by geometry", "before_relaxation": {"space_group": "P2_1/c", "cell": {"a": 8.405, "b": 12.06, "c": 10.63, "beta": 114}, "sites": [["Ca", "4e", 0.16, 0.129, 0.022], ["H", "4e", 0.0565, 0.7186, 0.7778], ["H", "4e", 0.154, 0.7328, 0.0218], ["H", "4e", 0.2016, 0.0012, 0.4505], ["H", "4e", 0.2063, 0.1214, 0.6147], ["H", "4e", 0.2621, 0.113, 0.2819], ["H", "4e", 0.3215, 0.5918, 0.6401], ["H", "4e", 0.3351, 0.6268, 0.8426], ["H", "4e", 0.3404, 0.1774, 0.5594], ["H", "4e", 0.3449, 0.0835, 0.882], ["H", "4e", 0.3817, 0.7485, 0.8033], ["H", "4e", 0.3879, 0.2204, 0.3163], ["H", "4e", 0.4121, 0.5927, 0.134], ["H", "4e", 0.4874, 0.6446, 0.5036], ["B", "4e", 0.024, 0.533, 0.768], ["B", "4e", 0.165, 0.608, 0.427], ["B", "4e", 0.211, 0.578, 0.206], ["O", "4e", 0.01, 0.652, 0.72], ["O", "4e", 0.018, 0.532, 0.361], ["O", "4e", 0.081, 0.01, 0.664], ["O", "4e", 0.088, 0.708, 0.457], ["O", "4e", 0.213, 0.514, 0.863], ["O", "4e", 0.216, 0.166, 0.54], ["O", "4e", 0.248, 0.631, 0.326], ["O", "4e", 0.29, 0.601, 0.123], ["O", "4e", 0.296, 0.56, 0.548], ["O", "4e", 0.356, 0.15, 0.264], ["O", "4e", 0.385, 0.149, 0.943], ["O", "4e", 0.414, 0.669, 0.812]]}}, "notes_on_the_results": {"notes": ["Relaxed CaB₃O₃(OH)₅·4H₂O: space group P2_1/c, 116 atoms in the primitive cell, 9.10 Å³ per atom, 1.75 g/cm³", "Neighbours: Ca has 8 O at 2.39 to 2.67 Å. H1 has 1 O at 0.98 Å, and faces 1 O at 2.02 Å (O–H···O 168°). H2 and H9 have 1 O at 0.97 to 0.98 Å, and face 1 O at 2.28 to 2.29 Å (O–H···O 163 to 166°). H3, H4, H6, H8, H10, H11, H12 and H13 have 1 O at 0.98 to 1.00 Å, and face 1 O at 1.80 to 1.99 Å (O–H···O 162 to 178°). H5 and H7 have 1 O at 1.00 to 1.01 Å, and face 1 O at 1.68 to 1.73 Å (O–H···O 165 to 173°). B1 and B2 have 4 O at 1.47 to 1.50 Å. B3 has 3 O (2 at 1.37 and 1 at 1.40 Å). O1, O4 and O9 have 1 H at 0.97 to 0.98 Å, 1 B at 1.48 to 1.50 Å and 1 Ca at 2.39 to 2.67 Å. O2 has 2 B at 1.47 and 1.48 Å (126° apart) and 2 Ca at 2.57 and 2.63 Å. O3 and O7 have 2 B at 1.37 to 1.50 Å (122° apart). O5 and O8 have 1 H at 0.98 to 0.99 Å and 1 B at 1.40 to 1.50 Å. O6, O10 and O11 have 2 H at 0.98 to 1.01 Å (106 to 107° apart) and 1 Ca at 2.41 to 2.57 Å. O12 has 2 H at 0.99 and 1.00 Å (104° apart).", "The strongest bonds, judged by their lengths, form separate Ca₂H₂₂B₆O₂₂ and H₂O groups, and the shortest contact between those is H–O at 1.73 Å. Between atoms other than H it is O–O at 2.72 Å.", "DFT ends in this structure both from the starting structure and from a learned potential's guess.", "Formation energy: −1.546 eV per atom, from fcc Ca (space group Fm-3m), H₂ molecules, α-rhombohedral B (space group R-3m) and O₂ molecules.", "Magnetism: no moments survive from a start with parallel spins.", "Band gap (BLYP): 4.98 eV, indirect, from the zone-boundary point k = (0.5, 0, 0) to Γ. The least direct gap is 5.01 eV, at Γ. Here k is in the reciprocal axes of the conventional cell."]}, "run_times": {"this_calculation": ["The learned potential PET-MAD, first guess at the structure, which DFT may not use (116 atoms): 77 s on 4 vCPUs (AMD EPYC).", "BLYP single point, 2 runs (116 atoms, 12 k-points, spin-polarised): 43 to 52 s each on 16 vCPUs (Intel Xeon).", "BLYP relaxation, 3 runs (116 atoms): from 17 s (6 k-points, 9 steps) to 2.0 min (40 k-points, 2 steps) on 16 vCPUs, summing to 2.8 min.", "BLYP single point with band energies, 2 runs (116 atoms, 12 k-points): 17 s (bands at 10 k-points) and 91 s (bands at 36 k-points) on 16 vCPUs.", "Together these used 1.7 vCPU-hours."]}}